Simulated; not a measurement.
{"formula": "Pb8O3(B2O5)(BO3)2", "space_group": "Aea2", "property": "band gap", "method": {"name": "HSE06, without phonons or spin–orbit coupling, but for the values that name the coupling", "program": "dft", "known_error": "In our tests on 56 compounds of Tl, Pb or Bi, HSE06 without spin–orbit coupling missed the measured gap by 0.5 eV on average, and was usually too wide."}, "notes": ["The change that spin–orbit coupling makes to the gap is from HSE06 made self-consistent with it.", "HSE06's band edges weren't searched for again with the coupling, so its gap with that may really be narrower.", "In our tests on 16 gaps under 4 eV, HSE06 with the coupling was 0.2 eV narrower than measured on average, and it can be 1 eV narrower in an ionic crystal."], "caution": "The crystal's structure or ground state is in some doubt; see the notes after the results.", "values": {"band_gap_eV": 3.61, "gap_type": "direct", "valence_top_at": "Γ", "conduction_bottom_at": "Γ", "least_direct_gap_eV": 3.61, "band_gap_with_spin_orbit_eV": 3.45, "least_direct_gap_with_spin_orbit_eV": 3.45}, "structure": {"cell": {"a": 15.504, "b": 10.908, "c": 10.054}, "sites": [["Pb", "8b", 0.0809, 0.1235, 0], ["Pb", "8b", 0.1178, 0.4528, 0.1994], ["Pb", "8b", 0.124, 0.3038, 0.6953], ["Pb", "8b", 0.1987, 0.1266, 0.3659], ["B", "8b", 0.0093, 0.1129, 0.4587], ["B", "8b", 0.2449, 0.3769, 0.9601], ["O", "4a", 0, 0, 0.3936], ["O", "4a", 0, 0, 0.8788], ["O", "8b", 0.0284, 0.2889, 0.8986], ["O", "8b", 0.0563, 0.12, 0.5729], ["O", "8b", 0.1598, 0.1275, 0.8084], ["O", "8b", 0.2331, 0.4855, 0.0287], ["O", "8b", 0.2389, 0.2685, 0.5265], ["O", "8b", 0.2421, 0.3791, 0.823]], "relaxed_in": "r²SCAN", "starting_structure": "a measured one from the Crystallography Open Database"}, "ground_state": {"method": "r²SCAN", "program": "dft", "energy_above_hull_meV_per_atom": 0, "band_gap_eV": 3.0, "band_gap_with_spin_orbit_eV": 2.83, "magnetic_order": "none"}, "notes_on_the_results": {"notes": ["The remaining notes are on the crystal's structure and ground state.", "The ground state's band edges weren't searched for again with spin–orbit coupling, so its gap with that may be too wide."]}, "run_times": {"this_property": ["HSE06 single point with band energies (52 atoms, 8 k-points, bands at 3 k-points): 75 s on 32 vCPUs (Intel Xeon).", "HSE06 single point (52 atoms, 8 k-points): 85 s on 32 vCPUs (Intel Xeon).", "HSE06+SOC single point (52 atoms, 8 k-points): 4.5 min on 32 vCPUs (AMD EPYC).", "Together these used 3.8 vCPU-hours."]}}